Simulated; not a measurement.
{"formula": "Ti2Ni", "space_group": "I4/mcm", "property": "a calculation that gave no result", "of": {"calculation": "magnetocrystalline anisotropy", "settings": {"functional": "r2SCAN", "self-consistent": false}}, "method": {"name": "magnetocrystalline anisotropy, for the crystal as relaxed in r²SCAN", "program": "dft"}, "notes": ["The remaining notes are on the crystal's structure and ground state.", "r²SCAN can give a metal moments that are too large, or that the real one lacks, and can choose the wrong order."], "structure": {"cell": {"a": 6.018, "c": 4.951}, "sites": [["Ti", "8h", 0.1621, 0.6621, 0], ["Ni", "4a", 0, 0, 0.25]], "relaxed_in": "r²SCAN", "starting_structure": "a calculated one from the Alexandria database"}, "ground_state": {"method": "r²SCAN", "program": "dft", "energy_above_hull_meV_per_atom": 10, "magnetic_order": "antiferromagnetic"}, "notes_on_the_results": {"notes": ["The anisotropy is not settled, since the spins' response to spin–orbit coupling could not be solved.", "The remaining notes are on the crystal's structure and ground state.", "The crystal lies 10 meV per atom above another structure of this formula, a measured one (COD 1527848) in space group Fd-3m."]}, "run_times": {"this_calculation": ["r²SCAN single point with force-theorem magnetic anisotropy, stopped by an error (6 atoms, 8×8×8 k-mesh, spin-polarised): 35 s on 16 vCPUs (Intel Xeon)."]}}